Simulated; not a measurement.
{"capacitor": "A film of wurtzite AlN (0001), 8 cation planes thick, at the polar bulk's lattice, between Ir(111) electrodes", "model": "It's a periodic stack at 0 K, which starts as one domain with abrupt, coherent interfaces, though the search may move their outermost anions. One slab of the electrode joins the film's top to the next image's bottom, which shorts the capacitor. The cell's area is 25.0 Å², each plane has 3 of the film's cations, and the electrodes are strained onto it. Unless a change is named, the film starts stoichiometric, in whole bilayers. Polarisation is counted from the flat, layered form's, so it points to the metal-polar face.", "method": "Plane-wave PAW DFT in VASP 6.6.1 at 520 eV, with 6 irreducible k-points, Gaussian smearing of 0.15 eV and no spin. For each face the learned potential PET-MAD proposed structures, from a basin-hopping search of the registry and the outermost atoms' places, at one orientation of the electrode. Where it found several low ones, they were ranked by three DFT steps each, in a film of 6 cation planes whose middle was held as in the bulk. The whole stack's atoms and its third cell vector were then relaxed in r²SCAN+rVV10, with PET-MAD proposing the steps. Every other method is a single point on that structure. A barrier is the distance from the Fermi level to the film's band edge, extrapolated to its outermost cations along the straight line of the electrostatic potential at its middle's atoms, whose slope is the field. In a polar (001) fluorite that line is fitted with a tail from each face, which falls to 31% a plane, so its field is the one that the middle would have without the faces' distortions. r²SCAN+rVV10's edges are those of a crystal that repeats the film's middle, on a Γ-centred mesh and without spin–orbit coupling. Each other method's edges are those, moved by its difference from r²SCAN+rVV10 in the bulk. r²SCAN+rVV10, PBEsol, LDA and RPBE, whose gaps are too small, are each self-consistent in the whole stack, as is TASK, whose gap is wider. The values with HSE06's edges keep r²SCAN+rVV10's potential and Fermi level in the stack. The polarisation is the Berry phase of the crystal that repeats the middle, and the displacement field adds the electrons' response to the film's field, by PBEsol's optical permittivity. A layer's offset is null where it lacks a fifth or more of the bulk's anions. A contact is a pair within 1.2 times the sum of its covalent radii, and isn't a bond where anions lie between two metals.", "known_errors": "These ideal interfaces miss our marks against measured ones, which are rough, oxidised and full of defects. Our 52 barriers with HSE06's edges are a mean of 0.6 eV (28%) off, counting three that we couldn't calculate as wholly wrong, and their changes between electrodes 0.47 eV (94%), with 71% of signs right. In GaN the Fermi level always came out too near the valence band, by up to 1.2 eV. In our own tests, HSE06 in the whole stack differed from its edges alone by a mean of 0.15 eV, and by up to 0.7 (25%). An electrode twice as thick moved two stacks' barriers by up to 0.07 eV (3%), and Quantum ESPRESSO matched VASP's PBEsol barriers to a mean of 0.01 eV (under 1%). The barriers' changes on switching also miss our mark. Eight are a mean of 0.7 eV (130%) from measured ones, which is worse than guessing no change. SrRuO₃'s screening length on BaTiO₃ is 2.1 and 3.4 times two measured ones. An electrode twice as thick moved two stacks' changes by 0.05 eV (14 and 10%). Faces of nearly the same energy can have very different barriers, and the search can miss a lower one. Between HfO₂, Hf₀.₅Zr₀.₅O₂ and ZrO₂ on one electrode, beyond the usual shift between those films, 30% of the barriers differed by over 0.25 eV (14% of their mean), and the worst by 2.5 eV, which can reverse the change on switching. So such a difference may come from the face that was found, and not from the film or electrode.", "numerical_checks": "The relaxation took 6 DFT points, and left a largest force of 0.018 eV/Å. A single point with spin ended with no moment over 0.05 µB. A finer k-mesh moves PBEsol's barriers by up to 0.020 eV (0.5% of its gap), and the voltage across the film from 0.197 to 0.214 V (by 9%).", "the_film's_bulk": {"lattice": "stress-free", "atoms_in_its_cell": 4, "that_cell's_r²SCAN+rVV10_edges_A": [3.101, 3.101, 4.968], "angles_deg": [90.0, 90.0, 120.0], "gaps_eV": {"r²SCAN+rVV10": 4.93, "PBEsol": 4.22, "LDA": 4.32, "RPBE": 4.34, "TASK": 6.01, "HSE06": 5.67}, "the_polar_phase's_r²SCAN+rVV10_polarisation_across_the_film_uC_per_cm2": 135.2, "its_PBEsol_optical_permittivity": 4.7}, "the_electrodes": {"crystal": "fcc Ir", "face": "Ir(111)", "r²SCAN+rVV10_bulk_a_b_c_A": [3.847, 3.847, 3.847], "principal_strains_to_fit_the_film_percent": [-1.3, -1.3], "atomic_planes": 5, "atoms_in_its_first_plane": {"Ir": 4}}, "on_switching": {"about": "The downward state is the upward one inverted. Each polarity has its own lowest interfaces, so these include any change in their bonding or registry, which a real electrode may not follow. The effective screening length is ε₀ times the barrier's change over the displacement field's, and is negative where that bonding outweighs the imperfect screening.", "either_electrode": {"electron_barrier_with_the_polarisation_pointing_away_less_towards_it_eV": {"r²SCAN+rVV10": -0.2, "PBEsol": -0.2, "LDA": -0.18, "RPBE": -0.21, "TASK": -0.21, "the_methods_agree_in_sign": "yes", "PBEsol_on_a_finer_k-mesh": -0.21}, "r²SCAN+rVV10_effective_screening_length_A": -0.006}}, "polarised_upwards": {"outcome": "It stays polar, with 100% of the bulk's polarisation across its middle.", "between_the_outermost_cation_planes_A": 17.44, "barriers_at_the_bottom_and_top_eV": {"HSE06's edges on r²SCAN+rVV10's line-up": {"for_electrons": [3.33, 3.53], "for_holes": [2.34, 2.15]}, "r²SCAN+rVV10": {"for_electrons": [3.24, 3.44], "for_holes": [1.69, 1.5]}, "PBEsol": {"for_electrons": [2.7, 2.9], "for_holes": [1.53, 1.33]}, "LDA": {"for_electrons": [2.8, 2.98], "for_holes": [1.52, 1.34]}, "RPBE": {"for_electrons": [2.78, 2.99], "for_holes": [1.57, 1.35]}, "TASK": {"for_electrons": [4.12, 4.33], "for_holes": [1.89, 1.68]}, "PBEsol_on_a_finer_k-mesh": {"for_electrons": [2.68, 2.89], "for_holes": [1.55, 1.33]}}, "upward_field_in_the_film_MV_per_cm": {"r²SCAN+rVV10": 1.1, "PBEsol": 1.1, "LDA": 1.0, "RPBE": 1.2, "TASK": 1.2}, "r²SCAN+rVV10_in_the_middle": {"upward_polarisation_of_its_structure_at_no_field_uC_per_cm2": 135.7, "upward_displacement_field_uC_per_cm2": 136.1, "strain_across_the_film_percent": 0.0}, "r²SCAN+rVV10_cation_planes_from_the_bottom": {"height_A": [0.0, 2.49, 4.98, 7.46, 9.94, 12.43, 14.91, 17.44], "cations'_offset_above_their_layer's_anions_A": [0.54, 0.59, 0.59, 0.59, 0.59, 0.59, 0.59, 0.63], "that_offset_in_the_bulk_A": [0.59, 0.59, 0.59, 0.59, 0.59, 0.59, 0.59, 0.59], "states_at_the_Fermi_level_per_eV_and_cation": [0.011, 0.0011, 0.00013, 2.1e-05, 5.3e-05, 0.00052, 0.0055, 0.013], "cations'_mean_Bader_charge_e": [2.4, 2.4, 2.4, 2.4, 2.4, 2.4, 2.4, 2.33]}, "r²SCAN+rVV10_interfaces": {"bottom": {"outermost_cations_to_the_electrode's_first_plane_A": 2.64, "that_plane's_buckling_A": 0.15, "outermost_non-metals'_heights_beyond_those_cations_A": {"N": [0.53, 0.54, 0.54]}, "contacts_from_the_film_to_the_electrode": [{"pair": "N–Ir", "per_nm2": 12.0, "shortest_and_mean_A": [2.2, 2.2]}, {"pair": "Al–Ir", "per_nm2": 12.0, "shortest_and_mean_A": [2.8, 2.8]}], "Bader_charge_of_the_electrode's_nearer_half_e_per_nm2": 1.87, "outermost_non-metals'_mean_Bader_charges_e": {"N": -1.99}, "search": "PET-MAD relaxed 192 structures, and DFT tried 2. In J/m² over the chosen one they had 0.00, 0.02 in r²SCAN+rVV10, roughly, and 0.00, 0.04 on PET-MAD."}, "top": {"outermost_cations_to_the_electrode's_first_plane_A": 2.44, "that_plane's_buckling_A": 0.05, "outermost_non-metals'_heights_beyond_those_cations_A": {"N": [-0.64, -0.64, -0.61]}, "contacts_from_the_film_to_the_electrode": [{"pair": "Al–Ir", "per_nm2": 28.0, "shortest_and_mean_A": [2.52, 2.82]}], "Bader_charge_of_the_electrode's_nearer_half_e_per_nm2": -6.46, "outermost_non-metals'_mean_Bader_charges_e": {"N": -2.36}, "search": "PET-MAD relaxed 192 structures, and DFT tried 3. In J/m² over the chosen one they had 0.01, 0.00, 0.06 in r²SCAN+rVV10, roughly, and -0.02, 0.00, 0.07 on PET-MAD."}}, "r²SCAN+rVV10_structure": {"formula": "N24Al24Ir20", "cell_A": [[0.0, 5.371, 0.0], [-4.651, 2.685, 0.0], [1.405, -0.711, 31.421]], "atoms_x_y_z_A": "Ir -0.75 5.72 -4.86; Ir -0.81 3.04 -4.86; Ir -3.10 4.43 -4.85; Ir -3.11 7.08 -4.83; Ir -0.01 1.72 -2.75; Ir -0.01 4.28 -2.61; Ir -2.44 3.11 -2.60; Ir -2.24 5.79 -2.60; N -3.08 3.47 -0.54; N -0.01 3.53 -0.54; N -1.59 6.16 -0.53; Al -0.01 5.29 0.00; Al -1.55 2.59 0.00; Al -3.12 5.28 0.00; N -0.01 5.29 1.90; N -1.55 2.59 1.90; N -3.12 5.28 1.90; Al -1.57 6.18 2.49; Al -3.11 3.49 2.49; Al -0.01 3.50 2.49; N -1.56 6.18 4.38; N -3.11 3.49 4.38; N -0.01 3.49 4.38; Al -3.11 5.28 4.97; Al -0.01 5.28 4.98; Al -1.56 2.60 4.98; N -0.01 5.28 6.87; N -1.56 2.60 6.87; N -3.11 5.28 6.87; Al -1.56 6.18 7.46; Al -3.11 3.49 7.46; Al -0.01 3.49 7.46; N -1.56 6.18 9.35; N -3.11 3.49 9.35; N -0.01 3.49 9.35; Al -0.01 5.28 9.94; Al -1.56 2.60 9.95; Al -3.11 5.28 9.95; N -0.01 5.28 11.84; N -1.56 2.60 11.84; N -3.11 5.28 11.84; Al -1.56 6.18 12.43; Al -3.12 3.49 12.43; Al -0.01 3.50 12.43; N -3.12 3.49 14.32; N -0.01 3.50 14.32; N -1.56 6.18 14.33; Al -1.56 2.61 14.91; Al -3.12 5.28 14.91; Al -0.01 5.28 14.92; N -1.56 2.61 16.80; N -3.12 5.29 16.81; N 0.00 5.28 16.83; Al -1.57 6.18 17.41; Al -3.10 3.51 17.46; Al -0.02 3.49 17.46; Ir -1.70 3.69 19.86; Ir -4.03 2.34 19.87; Ir -4.04 5.03 19.87; Ir -1.70 1.00 19.92; Ir -3.26 3.68 22.10; Ir -3.27 6.37 22.11; Ir -0.94 5.03 22.11; Ir -0.93 2.34 22.11; Ir -2.48 5.03 24.33; Ir -2.48 2.34 24.33; Ir -0.16 1.00 24.33; Ir -0.16 3.69 24.37"}}, "run_times": ["r²SCAN+rVV10 relaxation of the film's bulk crystal in VASP (4 atoms): 126 s on 32 vCPUs (AMD EPYC).", "r²SCAN+rVV10, PBEsol, LDA, RPBE, TASK band edges of the film's bulk crystal in VASP (4 atoms): 22 s on 32 vCPUs (AMD EPYC).", "HSE06 band edges of the film's bulk crystal in VASP (4 atoms): 49 s on 32 vCPUs (AMD EPYC).", "r²SCAN+rVV10 Berry phases and PBEsol optical permittivity of the film's bulk crystal in VASP (4 atoms): 206 s on 32 vCPUs (Intel Xeon).", "r²SCAN+rVV10 relaxation of an electrode's bulk crystal in VASP (4 atoms): 359 s on 16 vCPUs (AMD EPYC).", "search for an interface's structure with the learned potential PET-MAD, 2 runs (44 atoms): 180 to 213 s each on 32 vCPUs (Intel Xeon).", "first relaxation of a capacitor with the learned potential PET-MAD, 5 runs (56 to 68 atoms): 10 to 21 s each on 8 vCPUs (AMD EPYC, Intel Xeon).", "r²SCAN+rVV10 relaxation of a capacitor in VASP, with steps from PET-MAD, 5 runs (56 to 68 atoms): 524 to 1,476 s each on 32 vCPUs (AMD EPYC).", "r²SCAN+rVV10 single point of a capacitor in VASP, with Bader charges by critic2 (68 atoms): 298 s on 32 vCPUs (AMD EPYC).", "PBEsol, LDA, RPBE single points of a capacitor in VASP (68 atoms): 235 s on 32 vCPUs (AMD EPYC).", "PBEsol single point of a capacitor in VASP (68 atoms): 308 s on 32 vCPUs (AMD EPYC).", "r²SCAN+rVV10 single point of a capacitor with spin in VASP (68 atoms): 544 s on 32 vCPUs (AMD EPYC).", "TASK single point of a capacitor in VASP (68 atoms): 307 s on 32 vCPUs (AMD EPYC).", "r²SCAN+rVV10 band edges and Berry phase of a crystal that repeats the film's middle in VASP (4 atoms): 51 s on 32 vCPUs (AMD EPYC)."]}